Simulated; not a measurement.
{"formula": "Ba2GdCmO6", "space_group": "Fm-3m", "property": "relaxed structure and formation energy", "method": {"name": "r²SCAN", "program": "dft", "known_error": "On compounds of Pa to Cm in our tests, with or without rVV10, it missed over 50 measured formation enthalpies by 0.07 to 0.08 eV per atom and 147 volumes by 2.2% on average."}, "notes": ["DFT took every step of the relaxation. No distortion of lower symmetry was looked for, except any that an order of spins or orbitals brings, so the crystal may be unstable against one.", "The values with spin–orbit coupling rest on a further run, with no atom moved and the spins started along c. All the others leave it out. With Pa to Cm we haven't tested the coupling's effect on the formation energy against measurement, and it can differ much between functionals and between programs.", "The hull is built from a list of measured and predicted phases of these elements, in the same method. Most of those were relaxed by a learned potential and then loosely by DFT, which in a few left the potential's cell as it was.", "In our tests the cohesive energies of Th to Cm missed by up to 1 eV per atom.", "The density takes Cm's mass number as 247.", "The states at the Fermi level are averaged over about 0.1 eV.", "Our list of phases has no other structure of this formula, so none was compared.", "Nearly all the compounds of Cm from which the hull is built are copies of like elements' compounds, so a missing competing phase is likelier than usual.", "A partly filled 5f shell has several states in r²SCAN, and a calculation can end in one that is up to 0.1 eV per atom above the lowest, with another gap and another ranking of the magnetic orders.", "The moments on curium are the spins alone, without the orbital moment, which opposes the spin and is usually as large or larger. The real moments on curium, and their order, may be quite different, or they may vanish.", "Curium has no stable isotope, so this crystal is radioactive.", "r²SCAN can choose the wrong magnetic order in a metal."], "caution": "Some of these results are doubtful; see the notes after them.", "structure": {"cell": {"a": 8.754}, "sites": [["Ba", "8c", 0.25, 0.25, 0.25], ["Gd", "4a", 0, 0, 0], ["Cm", "4b", 0.5, 0.5, 0.5], ["O", "24e", 0.2552, 0, 0]], "relaxed_in": "r²SCAN", "before_relaxation": {"source": "a guess, made by putting other elements into another crystal's structure, with its cell estimated from like compounds, by learned potentials and a fit to DFT's volumes", "space_group": "Fm-3m", "cell": {"a": 8.705}, "sites": [["Ba", "8c", 0.25, 0.25, 0.25], ["Gd", "4a", 0, 0, 0], ["Cm", "4b", 0.5, 0.5, 0.5], ["O", "24e", 0.2582, 0, 0]]}}, "values": {"formation_energy_eV_per_atom": -3.025, "energy_above_hull_meV_per_atom": 34, "cohesive_energy_eV_per_atom": 5.92, "band_gap_eV": 0.0, "states_at_fermi_level_per_eV_per_atom": 0.16, "unenhanced_sommerfeld_coefficient_mJ_per_K2_per_mol_of_atoms": 0.37, "density_g_per_cm3": 7.67, "volume_Å3_per_atom": 16.77, "magnetic_order": "antiferromagnetic", "kind_of_order_is_decided_in_this_method": false, "net_moment_μB_per_formula_unit": 0.0, "formation_energy_with_spin_orbit_eV_per_atom": -3.066, "band_gap_with_spin_orbit_eV": 0.0, "states_at_fermi_level_with_spin_orbit_per_eV_per_atom": 0.19, "dimensions_of_bonding": 3, "is_polar": false, "nearest_neighbours_Å": {"Cm–O": 2.14, "Gd–O": 2.23, "Ba–O": 3.1}, "neighbours": {"Ba": "12 O at 3.10 Å [BaO₁₂ cuboctahedron]", "Gd": "6 O at 2.23 Å [GdO₆ octahedron]", "Cm": "6 O at 2.14 Å [CmO₆ octahedron]", "O": "1 Cm at 2.14 Å, 1 Gd at 2.23 Å and 4 Ba at 3.10 Å"}, "shortest_distances_of_other_pairs_Å": {"Ba–Gd": 3.79, "Ba–Cm": 3.79}, "lowest_mixture_of_other_formulas": [{"formula": "BaCmO3", "space_group": "Pnma", "share_of_atoms": 0.5, "formation_energy_eV_per_atom": -3.057, "structure_is_by_analogy": true}, {"formula": "BaGd2O4", "space_group": "Pnma", "share_of_atoms": 0.35, "formation_energy_eV_per_atom": -3.479, "structure_is_from": "the Materials Project"}, {"formula": "BaO2", "space_group": "I4/mmm", "share_of_atoms": 0.15, "formation_energy_eV_per_atom": -2.087, "structure_is_from": "the Materials Project"}], "energy_above_that_mixture_meV_per_atom": 34}, "notes_on_the_results": {"notes": ["Through its 12 O, Ba shares faces with 6 Ba, 4 Gd and 4 Cm, and corners with 12 Ba. Through its 6 O, Gd shares faces with 8 Ba, and corners with 6 Cm. Through its 6 O, Cm shares faces with 8 Ba, and corners with 6 Gd.", "The formation energy is relative to bcc Ba, ferromagnetic hcp Gd, antiferromagnetic distorted double hcp Cm and O₂ molecules.", "The relaxed crystal is itself among the listed phases, one built by analogy with a form of Ba₂GdUO₆.", "The magnetic order is undecided, since the lowest states are too close to rank with confidence.", "In its magnetic order, a distortion strains the crystal by up to 1.2% and shifts atoms by up to 0.04 Å, which is averaged out in the structure that is given. Before that averaging, Cm has 6 O (2 at 2.08 and 4 at 2.18 Å).", "Its electrons could fill whole bands, but these overlap the next by at least 0.87 eV. r²SCAN puts the filled 5f levels of curium too high and the empty ones too low, which can close a gap. Such salts are usually insulators, so the real crystal may well have a gap."]}, "run_times": {"relaxation_and_ground_state": ["r²SCAN single point, 18 runs (spin-polarised): from 14 s (10 atoms, 5×5×5 k-mesh, light settings) to 74 s (10 atoms, 8×8×8 k-mesh) on 4 vCPUs, summing to 8.8 min.", "r²SCAN single point, 13 runs (spin-polarised): from 6 s (10 atoms, 4×4×4 k-mesh, light settings) to 1.8 min (20 atoms, 64 k-points, light settings) on 16 vCPUs, summing to 8.0 min.", "r²SCAN relaxation, 3 runs (spin-polarised): from 34 s (10 atoms, 6×6×6 k-mesh, 5 steps) to 5.4 min (40 atoms, 72 k-points, 7 steps) on 16 vCPUs, summing to 7.3 min.", "r²SCAN single point with band energies (40 atoms, 128 k-points, bands at 61 k-points, spin-polarised): 2.5 min on 16 vCPUs (Intel Xeon).", "r²SCAN single point with density of states (40 atoms, 36 k-points, 288-point k-mesh for the density of states, spin-polarised): 1.9 min on 16 vCPUs (Intel Xeon).", "r²SCAN+SOC single point with density of states (40 atoms, 36 k-points, 288-point k-mesh for the density of states): 22 min on 16 vCPUs (AMD EPYC).", "Together these used 12 vCPU-hours."]}}